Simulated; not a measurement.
{"material": "amorphous Si₆₀Al₂₅B₁₅ oxynitride with 42% N", "family": "silicate glasses and oxynitrides", "design": {"base": "Si", "second": "Al", "second_percent": 25, "third": "B", "third_percent": 15, "fourth": null, "fourth_percent": 0, "nitrogen": 42}, "nominal_atomic_percent": {"Al": 10.05, "B": 6.03, "N": 25.12, "O": 34.68, "Si": 24.12}, "method": "One cell of this glass, which learned potentials quenched from the melt and DFT then relaxed. One cell's values scatter about the glass's. Springs kept the hot anions from pairing. So fast a quench leaves more disorder than a real glass has, and the composition may really crystallise or unmix. VASP then calculated the cells in r²SCAN+rVV10 at one k-point, without spin. A learned potential proposes how the ions follow a strain or a field, and directions in which it slides are pinned. That can leave one cell's modulus a fifth too high. The moduli are Voigt's averages, an upper bound. Neighbours are counted within 1.32 times the cation's usual distance to its three nearest anions, and their means are over the cations. The mean bond length averages each kind of bond's median. The formation energy is from the elements' crystals and molecules, with no correction. The electrons' responses are plain r²SCAN's. The spectrum is of independent electrons on a finer mesh, with the empty bands raised by HSE06's shift. Tauc's line is fitted where α is 30,000 to 200,000 per cm, and no gap is given where it ends well below the cells' lowest transitions. The index is at 633 nm, from ε∞ in a finite field, with that spectrum's dispersion.", "check_against_measurements": {"summary": "Against measurements on dense films and bulk glasses of oxides and oxynitrides, this method's mean error, and its root-mean-square error in a change, were: density 1% low and 5% (45 cases); Young's modulus 18% low and 21% (29 cases); index 1% high and 3% (34 cases); dielectric constant κ 3% low and 37% (76 cases); Tauc gap 13% low and 23% (31 cases, and 1 with no value). Over amorphous materials of all sorts, they were 1% high and 2% for 50 bond lengths, and 1% high and 13% for 53 coordination numbers. No formation energy or thermal conductivity was compared.", "properties": {"density": {"bar": "met", "least_change_taken_as_resolved": "12%"}, "Young's modulus": {"bar": "missed, with an error in a change of 21% (23% among films), against a bar of 11% and 64% for predicting no change", "least_change_taken_as_resolved": "26%"}, "refractive index": {"bar": "missed, with an error in a change of 4.1% among films, against a bar of 3.5% and 19% for predicting no change", "least_change_taken_as_resolved": "7%"}, "dielectric constant κ": {"bar": "missed, with an error in a change of 37% (45% among films), against a bar of 15% and 90% for predicting no change", "least_change_taken_as_resolved": "45%"}, "Tauc gap": {"bar": "missed, with an error in a change of 23%, against a bar of 9% and 39% for predicting no change", "least_change_taken_as_resolved": "26%"}, "mean bond length": {"bar": "missed, with an error in a change of 2.7% among films, against a bar of 2% and 22% for predicting no change", "least_change_taken_as_resolved": "4%"}, "mean coordination number": {"bar": "missed, with an error in a change of 13% (15% among films), against a bar of 10% and 69% for predicting no change", "least_change_taken_as_resolved": "17%"}}}, "caution": "Some of these results are doubtful; see the notes after them.", "atoms_in_the_cell": {"Al": 10, "B": 6, "N": 26, "O": 35, "Si": 25}, "density_g_per_cm3": 2.622, "youngs_modulus_gpa": 120.442, "mean_coordination": 3.878, "mean_bond_length_angstrom": 1.689, "formation_energy_ev_per_atom": -2.055, "static_dielectric_constant": 6.116, "refractive_index": 1.728, "tauc_gap_ev": 5.418, "bulk_modulus_gpa": 89.017, "shear_modulus_gpa": 47.251, "electronic_dielectric_constant": 2.928, "hse06_gap_between_levels_at_gamma_ev": 4.578, "failures": [], "structure_from_the_learned_potential": {"cubic_cell_side_angstrom": 10.78, "positions_angstrom": {"Al": [[4.985, 6.38, 5.13], [7.658, 1.63, 5.52], [7.857, 2.667, 0.006], [4.238, 8.373, 2.929], [0.272, 6.138, 2.402], [3.05, 2.248, 7.864], [7.699, 5.469, 10.268], [0.524, 10.456, 0.124], [9.66, 7.113, 5.136], [1.417, 10.352, 3.156]], "B": [[5.136, 0.101, 8.04], [3.026, 6.088, 1.19], [7.047, 5.76, 4.58], [1.675, 8.112, 9.509], [3.154, 6.069, 9.305], [0.889, 0.761, 8.161]], "N": [[10.36, 7.389, 3.479], [1.6, 8.905, 10.649], [2.292, 0.411, 0.625], [0.132, 0.504, 9.179], [10.33, 4.454, 2.752], [7.265, 0.55, 2.689], [1.762, 1.062, 7.205], [9.2, 2.144, 1.381], [8.607, 9.741, 8.455], [5.9, 1.405, 4.934], [8.458, 2.644, 4.087], [6.159, 6.42, 3.594], [4.548, 1.39, 2.418], [10.323, 6.175, 6.586], [8.592, 6.972, 9.584], [7.502, 8.13, 6.904], [5.608, 9.577, 3.058], [10.038, 8.656, 6.193], [3.849, 3.22, 6.52], [0.385, 7.994, 8.81], [8.357, 1.693, 9.335], [3.064, 5.409, 10.646], [9.09, 4.316, 0.117], [9.957, 3.798, 8.217], [3.262, 3.007, 1.154], [6.137, 8.236, 9.074]], "O": [[1.554, 4.385, 7.02], [3.729, 7.882, 4.528], [1.743, 1.286, 2.968], [3.114, 9.634, 6.604], [1.816, 7.491, 6.538], [2.809, 7.389, 9.155], [4.311, 9.023, 0.364], [6.436, 5.546, 5.751], [4.575, 1.242, 7.538], [7.765, 2.75, 6.818], [6.601, 5.847, 0.79], [10.272, 7.378, 0.926], [3.575, 5.372, 8.213], [9.506, 10.332, 0.129], [1.304, 10.177, 4.855], [4.221, 6.696, 1.821], [5.126, 10.714, 9.385], [0.682, 3.559, 0.187], [8.33, 8.794, 2.362], [2.779, 9.268, 2.389], [0.297, 5.746, 9.863], [0.088, 9.778, 2.148], [4.703, 7.585, 6.675], [3.48, 5.625, 5.504], [6.249, 2.704, 0.665], [7.34, 4.077, 9.168], [6.773, 9.661, 0.493], [1.932, 6.109, 1.938], [8.331, 0.051, 5.884], [2.572, 3.0, 9.301], [5.631, 10.036, 7.116], [10.318, 3.809, 5.461], [3.403, 0.956, 5.139], [5.223, 4.248, 2.436], [8.455, 5.493, 4.438]], "Si": [[2.842, 9.613, 0.722], [5.651, 0.541, 3.435], [3.137, 4.711, 6.756], [5.596, 9.378, 10.217], [10.064, 3.588, 1.35], [3.195, 8.122, 6.065], [4.952, 2.871, 1.606], [8.308, 3.048, 8.269], [5.911, 8.46, 7.372], [9.209, 0.214, 9.448], [2.288, 0.074, 5.9], [2.874, 1.472, 1.836], [7.86, 8.204, 8.69], [10.226, 7.151, 9.996], [9.385, 4.079, 4.18], [0.267, 7.632, 7.118], [7.04, 9.73, 2.102], [9.902, 8.451, 2.257], [10.385, 4.304, 9.763], [4.565, 1.859, 5.853], [8.392, 1.727, 2.732], [10.738, 4.577, 6.826], [8.672, 9.499, 6.716], [2.484, 3.765, 10.685], [5.694, 5.768, 2.109]]}}, "structure_relaxed_by_dft": {"cubic_cell_side_angstrom": 10.748, "positions_angstrom": {"Al": [[4.963, 6.363, 5.106], [7.64, 1.635, 5.487], [7.834, 2.687, 10.746], [4.214, 8.361, 2.91], [0.3, 6.113, 2.409], [3.035, 2.259, 7.831], [7.678, 5.461, 10.243], [0.5, 10.414, 0.146], [9.614, 7.071, 5.117], [1.397, 10.338, 3.155]], "B": [[5.12, 0.105, 8.023], [3.037, 6.084, 1.168], [7.026, 5.732, 4.588], [1.68, 8.099, 9.47], [3.183, 6.071, 9.249], [0.87, 0.775, 8.156]], "N": [[10.345, 7.361, 3.475], [1.589, 8.869, 10.625], [2.274, 0.424, 0.627], [0.118, 0.524, 9.183], [10.317, 4.432, 2.751], [7.248, 0.542, 2.669], [1.736, 1.074, 7.187], [9.212, 2.111, 1.355], [8.578, 9.711, 8.413], [5.889, 1.41, 4.913], [8.429, 2.637, 4.048], [6.164, 6.421, 3.603], [4.525, 1.4, 2.433], [10.264, 6.145, 6.582], [8.574, 6.951, 9.553], [7.472, 8.107, 6.861], [5.592, 9.548, 3.048], [10.006, 8.627, 6.157], [3.822, 3.21, 6.467], [0.394, 7.985, 8.767], [8.307, 1.677, 9.309], [3.089, 5.421, 10.591], [9.078, 4.311, 0.132], [9.927, 3.767, 8.195], [3.26, 3.022, 1.157], [6.105, 8.19, 9.038]], "O": [[1.552, 4.381, 7.032], [3.712, 7.876, 4.509], [1.716, 1.31, 2.964], [3.059, 9.576, 6.633], [1.792, 7.422, 6.491], [2.821, 7.388, 9.091], [4.287, 8.991, 0.372], [6.393, 5.494, 5.746], [4.564, 1.255, 7.529], [7.742, 2.754, 6.787], [6.589, 5.836, 0.8], [10.254, 7.35, 0.927], [3.607, 5.367, 8.158], [9.453, 10.273, 0.13], [1.278, 10.144, 4.85], [4.225, 6.701, 1.828], [5.125, 10.675, 9.368], [0.698, 3.562, 0.193], [8.307, 8.746, 2.379], [2.756, 9.264, 2.396], [0.303, 5.738, 9.812], [0.08, 9.762, 2.136], [4.679, 7.549, 6.643], [3.448, 5.611, 5.444], [6.26, 2.711, 0.72], [7.319, 4.055, 9.163], [6.763, 9.594, 0.49], [1.943, 6.073, 1.916], [8.313, 0.057, 5.834], [2.561, 2.998, 9.274], [5.585, 9.999, 7.088], [10.305, 3.773, 5.448], [3.406, 0.899, 5.135], [5.208, 4.257, 2.463], [8.446, 5.475, 4.45]], "Si": [[2.822, 9.595, 0.726], [5.634, 0.537, 3.427], [3.128, 4.704, 6.713], [5.576, 9.326, 10.19], [10.054, 3.565, 1.351], [3.164, 8.079, 6.043], [4.939, 2.878, 1.633], [8.278, 3.027, 8.244], [5.883, 8.424, 7.336], [9.165, 0.206, 9.424], [2.263, 0.056, 5.905], [2.858, 1.488, 1.836], [7.832, 8.173, 8.654], [10.209, 7.155, 9.961], [9.372, 4.053, 4.168], [0.253, 7.602, 7.088], [7.026, 9.687, 2.1], [9.882, 8.415, 2.257], [10.359, 4.298, 9.732], [4.549, 1.851, 5.821], [8.375, 1.716, 2.694], [10.702, 4.553, 6.814], [8.645, 9.472, 6.672], [2.497, 3.78, 10.649], [5.685, 5.773, 2.122]]}}, "notes_on_the_results": {"known_limit": "Over the 6 cells of amorphous Si₆₀Al₂₅B₁₅ oxynitride with 42% N, 3 of the 36 B atoms have only two neighbours. The learned potential's fast quench often leaves such atoms, so boron's coordination here, and the properties that depend on it, needn't be a real glass's."}, "run_times": ["melt and quench on the learned potential PET-MAD-S 1.6, 6 runs (97 to 102 atoms): 4,579 to 5,098 s each on 4 vCPUs (AMD EPYC).", "r²SCAN+rVV10 relaxation in VASP, 6 runs (97 to 102 atoms): 163 to 452 s each on 16 vCPUs (AMD EPYC, Intel Xeon).", "r²SCAN response to a field in VASP, 4 runs (97 to 102 atoms): 535 to 1,234 s each on 16 vCPUs (AMD EPYC, Intel Xeon).", "r²SCAN+rVV10 force constants in VASP, 4 runs (97 to 102 atoms): 358 to 825 s each on 16 vCPUs (AMD EPYC, Intel Xeon).", "r²SCAN+rVV10 elastic constants in VASP, 6 runs (97 to 102 atoms): 483 to 1,062 s each on 16 vCPUs (AMD EPYC, Intel Xeon).", "HSE06 levels in VASP, 4 runs (97 to 102 atoms): 78 to 110 s each on 16 vCPUs (AMD EPYC, Intel Xeon).", "r²SCAN optical spectrum in VASP, 4 runs (97 to 102 atoms): 280 to 363 s each on 16 vCPUs (AMD EPYC, Intel Xeon)."]}